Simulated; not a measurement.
{"formula": "MnCo2Zn", "space_group": "P4/mmm", "property": "Bader charges", "method": {"name": "r²SCAN, with Bader's analysis of the density", "program": "our DFT code", "known_error": "In our tests on over 100 crystals, our DFT code's and VASP's mean charges of an element differed by 0.01 e in the median, and by about 0.3 e at most, in perchlorates, where our DFT code's match a calculation with all the electrons."}, "notes": ["A Bader charge is not an oxidation state: in a salt it's usually smaller, and in an alloy it also counts how the atoms share the space.", "Our own script averages the atoms' charges, and gives any maximum of the density on a bond between two like atoms of a non-metal or metalloid to those atoms.", "Electrons between the atoms, as in an electride, count as an atom's unless the density has a maximum there.", "The remaining notes are on the crystal's structure and ground state.", "r²SCAN puts the magnetic metals Cr, Fe and Co too low in energy beside many of their compounds, so one that has been made can seem unstable, most of all where that element is among its competing phases.", "r²SCAN can give a metal moments that are too large, or that the real one lacks, and can choose the wrong order."], "caution": "The crystal's structure or ground state is in some doubt; see the notes after the results.", "values": {"mean_charges_e": {"Mn": 0.5, "Co": -0.29, "Zn": 0.08}, "mean_basin_volumes_Å3": {"Mn": 10.4, "Co": 12.2, "Zn": 11.5}}, "structure": {"cell": {"a": 2.87, "c": 5.625}, "sites": [["Mn", "1a", 0, 0, 0], ["Co", "2h", 0.5, 0.5, 0.2437], ["Zn", "1b", 0, 0, 0.5]], "relaxed_in": "r²SCAN", "starting_structure": "a calculated one from the Alexandria database"}, "ground_state": {"method": "r²SCAN", "program": "our DFT code", "energy_above_hull_meV_per_atom": 138, "magnetic_order": "antiferromagnetic", "kind_of_order_is_decided_in_this_method": false}, "notes_on_the_results": {"notes": ["The remaining notes are on the crystal's structure and ground state.", "The magnetic order is undecided, since the lowest states are too close to rank with confidence."]}, "run_times": {"this_property": ["Our DFT code, r²SCAN single point with Bader charges (8 atoms, 2,304 k-points, spin-polarised): 36 s on 16 vCPUs (AMD EPYC)."]}}